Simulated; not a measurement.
{"formula": "YScNpO6", "space_group": "P-31c", "property": "band gap", "method": {"name": "HSE06, without phonons or spin–orbit coupling", "program": "dft", "known_error": "We have no test on such magnets, and in our tests on four magnetic dioxides of actinides HSE06 missed the measured gap by 0.3 eV on average."}, "notes": ["The least direct gap is taken within one spin.", "HSE06's band edges were sought on its k-mesh, at points where the ground state's bands lie at or near their edges, and where its own levels pointed to a narrower gap. So a place that symmetry doesn't fix is usually taken from those bands, and is only rough.", "Spin–orbit coupling, which is left out, splits a partly filled f shell, and may change this gap markedly.", "Coordinates of k are in the reciprocal axes of the conventional cell.", "The remaining notes are on the crystal's structure and ground state.", "A partly filled 5f shell has several states in r²SCAN, and a calculation can end in one that is up to 0.1 eV per atom above the lowest, with another gap and another ranking of the magnetic orders.", "The ground state's moments on neptunium are the spins alone, without the orbital moments that spin–orbit coupling brings. The real moments on neptunium, and their order, may be quite different, or they may vanish.", "r²SCAN puts the filled 5f levels of neptunium too high and the empty ones too low, so the real gap may be much wider than r²SCAN's, as it was by 1.5 to 2 eV in our tests of three dioxides.", "r²SCAN can choose the wrong magnetic order, or give one to a crystal that really has none."], "caution": "The crystal's structure or ground state is in some doubt; see the notes after the results.", "structure": {"cell": {"a": 5.489, "c": 9.483}, "sites": [["Y", "2b", 0, 0, 0], ["Sc", "2c", "1/3", "2/3", 0.25], ["Np", "2d", "2/3", "1/3", 0.25], ["O", "12i", 0.0067, 0.353, 0.6362]], "relaxed_in": "r²SCAN", "starting_structure": "a calculated one from the Alexandria database"}, "values": {"band_gap_eV": 3.86, "gap_type": "indirect, but nearly direct", "valence_top_at": "Γ", "conduction_bottom_at": "near k = (0.29, 0, 0)", "least_direct_gap_eV": 3.87, "least_direct_gap_at": "Γ", "band_gap_with_spin_orbit_eV": null}, "ground_state": {"method": "r²SCAN", "program": "dft", "energy_above_hull_meV_per_atom": 32, "band_gap_eV": 2.14, "band_gap_with_spin_orbit_eV": 1.83, "magnetic_order": "ferromagnetic", "kind_of_order_is_decided_in_this_method": false}, "notes_on_the_results": {"notes": ["Both edges belong to the majority spin.", "HSE06 with spin–orbit coupling isn't set up here for magnets. The change that the coupling makes in r²SCAN would leave a gap of 3.55 eV, but what it does to this partly filled shell there needn't hold in HSE06.", "The remaining notes are on the crystal's structure and ground state.", "The magnetic order is undecided, since the lowest states are too close to rank with confidence."]}, "run_times": {"this_property": ["HSE06 single point with band energies, 2 runs (18 atoms, 48 k-points, bands at 3 k-points, spin-polarised): 97 s to 3.9 min each on 16 vCPUs.", "PBEsol+U single point, 2 runs (18 atoms, 12 k-points, spin-polarised): 9 to 12 s each on 4 vCPUs (Intel Xeon).", "PBEsol+U search for the lowest filling of the orbitals (18 atoms, 12 k-points, spin-polarised, light settings): 68 s on 4 vCPUs (AMD EPYC).", "Together these used 95 vCPU-minutes."]}}